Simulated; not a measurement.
{"formula": "PrAs", "space_group": "Fm-3m", "property": "relaxed structure and ground state", "method": {"name": "MS2", "program": "VASP 6.6.1", "in_general": "The crystal is relaxed with density functional theory in VASP, a plane-wave PAW code, using MS2, a meta-GGA functional, with spin. DFT starts from a learned potential's guess (PET-MAD or PET-OMat) where that lies near the starting structure, and from the starting structure too where the guess goes far. A few collinear magnetic orders are tried wherever a moment survives, and the relaxation keeps the starting symmetry unless such an order lowers it. All this is at 0 K, for perfectly ordered crystals, without zero-point energy, spin–orbit coupling, a Hubbard U or long-range dispersion forces. VASP gives the energies, forces and stresses, and our own optimiser moves the atoms and the cell, with the stress corrected for the finite cutoff. In our tests, runs on one structure settled in states up to 0.17 eV per atom apart, and volumes were up to 8% too small.", "caveats": ["Holding 4f in the core can leave false steps in formation energy against La and Lu, which keep it in the valence. We haven't measured them in MS2. A frozen 4f shell overstates the lanthanides' contraction. In our r²SCAN tests against measured cells, insulators' volumes were typically 2% too large with Pr or Nd and 1 to 2% too small with Dy to Tm, against 0.5% too large with Y, La or Lu.", "Our PAW files hold the 4f electrons of Pr in the core, as those of a trivalent ion, so its 4f moments and levels are left out unless a method treats that shell by name."]}, "notes": ["Pr is calculated as trivalent, with its 4f electrons held in the core, so their moment and levels are left out.", "Holding 4f in the core can leave false steps in formation energy against La and Lu, which keep it in the valence. We haven't measured them in MS2. A frozen 4f shell overstates the lanthanides' contraction. In our r²SCAN tests against measured cells, insulators' volumes were typically 2% too large with Pr or Nd and 1 to 2% too small with Dy to Tm, against 0.5% too large with Y, La or Lu."], "structure": {"cell": {"a": 6.032}, "sites": [["Pr", "4a", 0, 0, 0], ["As", "4b", 0.5, 0.5, 0.5]], "relaxed_in": "MS2", "starting_structure": "a measured one from the Crystallography Open Database", "before_relaxation": {"space_group": "Fm-3m", "cell": {"a": 5.997}, "sites": [["Pr", "4a", 0, 0, 0], ["As", "4b", 0.5, 0.5, 0.5]]}}, "values": {"volume_Å3_per_atom": 27.43, "density_g_per_cm3": 6.53, "formation_energy_eV_per_atom": -1.571, "band_gap_eV": 0.0, "magnetic_order_without_4f_moments": "none"}, "measured": ["Measured at an unlisted temperature: a = 5.997 Å (Wyckoff, Crystal Structures, volume 1, 1963; COD 9008698). The relaxed volume is 1.8% larger."], "notes_on_the_results": {"notes": ["Relaxed PrAs: space group Fm-3m, 2 atoms in the primitive cell, 27.43 Å³ per atom, 6.53 g/cm³", "Neighbours: Pr has 6 As at 3.02 Å [PrAs₆ octahedron]. As has 6 Pr at 3.02 Å.", "Formation energy: −1.571 eV per atom, from double hcp Pr (space group P6_3/mmc) and grey As (space group R-3m).", "Magnetism: no moments. No lower state came from starting with parallel spins. Pr's 4f moment is left out, since its 4f electrons are held in the core.", "Band gap (MS2): none, so it is a metal. Its electrons could fill whole bands, but these overlap the next by at least 0.72 eV. The density of states at the Fermi level, averaged over about 0.1 eV, is 0.10 per eV per atom."]}, "run_times": {"this_calculation": ["VASP, MS2 single point, 3 runs (2 atoms, light settings): from 16 s (9×9×9 k-mesh) to 48 s (9×9×9 k-mesh, spin-polarised) on 4 vCPUs, summing to 95 s.", "The learned potential PET-OMat, finite-difference Hessian to precondition DFT's relaxation, 2 runs (2 atoms): 10 to 13 s each on 4 vCPUs (AMD EPYC).", "VASP, MS2 relaxation, 2 runs (2 atoms, 3 steps): 89 s (1,024 k-points) and 2.2 min (2,000 k-points) on 4 vCPUs (Intel Xeon).", "VASP, MS2 single point with band energies (2 atoms, 9×9×9 k-mesh, bands at 83 k-points): 53 s on 4 vCPUs (Intel Xeon).", "Together these used 26 vCPU-minutes."]}}